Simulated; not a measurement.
{"formula": "C7H15ClN2O", "space_group": "P2_1", "property": "relaxed structure and formation energy", "method": {"name": "r²SCAN+rVV10", "program": "dft", "known_error": "On molecular and organic crystals with hydrogen in our tests, none with a Hubbard U, it put 14 formation energies 0.1 eV per atom below their measured enthalpies, and made volumes 5% too small, on average. Its competing phases and elements may have used any of our builds. Put on one zero, their energies agreed within 0.13 meV per atom in nine of ten, but about one magnetic run in fifty ended in another state."}, "notes": ["The hull is built from a list of measured and predicted phases of these elements, in the same method. Most of those were relaxed by a learned potential and then loosely by DFT, which in a few left the potential's cell as it was.", "The formation energy leaves out zero-point energy, which matters with so much hydrogen.", "The cohesive energy is relative to free atoms, and not to free molecules.", "An organic compound can lie far above the hull and still keep, since its bonds change only over high barriers.", "The groups are judged by their atoms' distances, and leave out bonds to metals.", "A label such as C1 counts that element's sites, in the structure's order.", "The formation energy is relative to graphite, H₂ molecules, O₂ molecules, N₂ molecules and Cl₂ molecules.", "Our list of phases has no other structure of this formula, so none was compared.", "In a crystal of molecules, the gap in r²SCAN+rVV10 was typically 35 to 45% narrower than by G₀W₀ in our tests."], "values": {"formation_energy_eV_per_atom": -0.24, "energy_above_hull_meV_per_atom": 179, "cohesive_energy_eV_per_atom": 4.19, "band_gap_eV": 5.6, "gap_is_direct": false, "least_direct_gap_eV": 5.67, "density_g_per_cm3": 1.27, "volume_Å3_per_atom": 8.98, "magnetic_order": "none", "covalent_groups_of_non_metals_per_formula_unit": {"C7H15N2O": 1}, "dimensions_of_bonding": 0, "is_polar": true, "nearest_neighbours_Å": {"H–O": 0.99, "C–H": 1.09, "C–N": 1.16, "H–Cl": 2.06}, "neighbours": {"C1": "2 H at 1.09 Å (108° apart) and 2 C at 1.45 and 1.55 Å (C–C–C 112°)", "C2": "1 N at 1.16 Å and 1 C at 1.45 Å (N–C–C 179°)", "C3": "1 H at 1.10 Å, 1 O at 1.41 Å and 2 C at 1.51 and 1.55 Å", "C4, C6 and C7": "3 H at 1.09 Å and 1 N at 1.49 to 1.50 Å", "C5": "2 H at 1.09 Å (109° apart), 1 N at 1.51 Å and 1 C at 1.51 Å (N–C–C 116°)", "H1, H2, H4, H5, H6, H7, H8, H9, H10, H11, H12, H13, H14 and H15": "1 C at 1.09 to 1.10 Å", "H3": "1 O at 0.99 Å, facing 1 Cl at 2.06 Å (O–H···Cl 167°)", "O": "1 H at 0.99 Å and 1 C at 1.41 Å", "N1": "1 C at 1.16 Å", "N2": "4 C (1 at 1.49, 2 at 1.50 and 1 at 1.51 Å)", "Cl": "1 H at 2.06 Å"}, "lowest_mixture_of_other_formulas": [{"formula": "CH4", "space_group": "I-43m", "share_of_atoms": 0.288, "formation_energy_eV_per_atom": -0.258, "structure_is_from": "the Materials Project"}, {"formula": "NH3·H2O", "space_group": "Pbca", "share_of_atoms": 0.269, "formation_energy_eV_per_atom": -0.675}, {"formula": "NH4Cl", "space_group": "P-43m", "share_of_atoms": 0.231, "formation_energy_eV_per_atom": -0.706, "structure_is_from": "the Materials Project"}, {"formula": "C", "share_of_atoms": 0.211}], "energy_above_that_mixture_meV_per_atom": 179}, "structure": {"cell": {"a": 7.146, "b": 8.771, "c": 7.758, "beta": 106.22}, "sites": [["C", "2a", 0.0711, -0.0025, 0.2549], ["C", "2a", 0.0769, 0.8441, 0.1872], ["C", "2a", 0.1002, 0, 0.4601], ["C", "2a", 0.2664, 0.9268, 0.8614], ["C", "2a", 0.3037, 0.9436, 0.5535], ["C", "2a", 0.3966, 0.16, 0.7659], ["C", "2a", 0.4117, 0.4281, 0.1895], ["H", "2a", 0.0716, 0.5466, 0.8109], ["H", "2a", 0.0812, 0.1198, 0.4926], ["H", "2a", 0.1669, 0.4497, 0.5521], ["H", "2a", 0.1225, 0.9782, 0.821], ["H", "2a", 0.1828, 0.0663, 0.2196], ["H", "2a", 0.2566, 0.804, 0.8407], ["H", "2a", 0.2506, 0.2077, 0.7314], ["H", "2a", 0.3058, 0.8189, 0.5532], ["H", "2a", 0.3423, 0.9543, 1.0003], ["H", "2a", 0.3246, 0.4794, 0.2691], ["H", "2a", 0.3537, 0.4593, 0.0487], ["H", "2a", 0.4065, 0.9865, 0.484], ["H", "2a", 0.4202, 0.3048, 0.2062], ["H", "2a", 0.4725, 0.1855, 0.9052], ["H", "2a", 0.4781, 0.2047, 0.6778], ["O", "2a", 0.0379, 0.4063, 0.4918], ["N", "2a", 0.0796, 0.7211, 0.1346], ["N", "2a", 0.3852, 0.9904, 0.747], ["Cl", "2a", 0.4072, 0.5522, 0.7221]], "relaxed_in": "r²SCAN+rVV10", "before_relaxation": {"source": "a measured one from the Crystallography Open Database", "space_group": "P2_1", "cell": {"a": 7.29, "b": 8.91, "c": 7.879, "beta": 107.02}, "sites": [["C", "2a", 0.0711, 0, 0.2527], ["C", "2a", 0.0748, 0.8465, 0.1861], ["C", "2a", 0.1012, 0.0041, 0.454], ["C", "2a", 0.267, 0.9292, 0.8533], ["C", "2a", 0.3017, 0.9462, 0.5488], ["C", "2a", 0.3945, 0.1594, 0.7606], ["C", "2a", 0.4163, 0.4305, 0.1939], ["H", "2a", 0.0602, 0.5334, 0.8065], ["H", "2a", 0.0931, 0.1103, 0.4854], ["H", "2a", 0.1362, 0.4465, 0.5584], ["H", "2a", 0.1384, 0.9714, 0.8136], ["H", "2a", 0.1696, 0.0549, 0.2199], ["H", "2a", 0.2589, 0.8246, 0.8379], ["H", "2a", 0.266, 0.1993, 0.7291], ["H", "2a", 0.2988, 0.8419, 0.544], ["H", "2a", 0.3328, 0.9537, 0.9772], ["H", "2a", 0.3424, 0.4733, 0.2667], ["H", "2a", 0.3609, 0.4578, 0.069], ["H", "2a", 0.3916, 0.9811, 0.4868], ["H", "2a", 0.4213, 0.3262, 0.2056], ["H", "2a", 0.4633, 0.1825, 0.8855], ["H", "2a", 0.465, 0.1961, 0.6791], ["O", "2a", 0.0353, 0.4135, 0.4979], ["N", "2a", 0.0773, 0.7276, 0.1346], ["N", "2a", 0.3831, 0.9925, 0.741], ["Cl", "2a", 0.4099, 0.5537, 0.7224]]}}, "measured": ["Measured at 160 K: a = 7.290 Å, b = 8.910 Å, c = 7.879 Å and β = 107.02° (Babor et al., IUCrJ, 2019; COD 1550442). The relaxed volume is 4.6% smaller. In the measured cell, the relaxed fractional coordinates put every atom but H within 0.07 Å of its measured place, and every H within 0.25 Å. A measured place of H is often rough, above all where it was found with X-rays, which hardly see H and put it too near the atom that it is bonded to."], "notes_on_the_results": {"notes": ["DFT reaches this structure both by itself and after a learned potential has taken the relaxation's first steps. No distortion of lower symmetry was looked for, except any that an order of spins or orbitals brings, so the crystal may be unstable against one.", "The strongest bonds, judged by their lengths, form separate C₇H₁₅ON₂ groups and single Cl atoms, and the shortest contact between those is H–Cl at 2.06 Å. Between atoms other than H it is O–Cl at 3.03 Å.", "No moments survive from a start with parallel spins.", "The band gap is indirect, from the zone-boundary point k = (0, 0, 0.5) to a point near k = (0.09, 0, −0.04). The least direct gap lies at the zone-boundary point k = (0, 0, 0.5). Here k is in the reciprocal axes of the conventional cell."]}, "run_times": {"relaxation_and_ground_state": ["The learned potential PET-MAD, first guess at the structure, which DFT may not use (52 atoms): 34 s on 4 vCPUs (AMD EPYC).", "r²SCAN+rVV10 single point, 2 runs (52 atoms, 24 k-points, spin-polarised): 14 to 16 s each on 16 vCPUs (AMD EPYC).", "r²SCAN+rVV10 relaxation, 3 runs (52 atoms): from 18 s (16 k-points, 8 steps) to 32 s (24 k-points, 11 steps) on 16 vCPUs (AMD EPYC), summing to 75 s.", "r²SCAN+rVV10 single point with band energies, 3 runs (52 atoms, 24 k-points): from 14 s (bands at 20 k-points) to 27 s (bands at 71 k-points) on 16 vCPUs (AMD EPYC), summing to 61 s.", "Together these used 47 vCPU-minutes."]}}